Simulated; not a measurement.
{"property": "XPS core-level shifts at a defect", "host": "zinc-blende GaSb", "formula": "GaSb", "space_group": "F-43m", "defect": "Si on a site of Sb", "symbol": "Si_Sb(-1)", "charge": -1, "series": ["Core-level shifts of the host's atoms around a guest on a site of Sb in zinc-blende GaSb"], "method": "Every value is calculated by DFT, and not measured, in the plane-wave PAW program VASP 6.6.1. The cell has 216 sites, on a lattice from r²SCAN in our DFT code, with one mean-value k-point, a cutoff of 410 eV, a finer grid for the density than usual and the PAW files Ga_GW, Sb_d_GW and Si_GW. The Ga that gets a hole has Ga_d_GW instead, whose d shell is in the valence, both with the hole and without, but not in the relaxation or the table of atoms. The start is the lowest state of this charge in an earlier search of many sites, shapes and spins, in r²SCAN and HSE06. Its relaxation is in the meta-GGA r²SCAN, as a closed shell. That state's bonds, charges and core levels are used to choose at most three atoms, within 5.5 Å of the defect. On that structure, r²SCAN, the screened hybrid HSE06 and the GGA PBEsol give each one's binding energy as the difference of two total energies (ΔSCF), without and with a whole core hole. Its electron leaves the cell, the valence electrons relax, and the atoms and the other core electrons are held. The hole has no spin, and there is no spin–orbit coupling. Such an energy holds a constant of the PAW file, so only its shift is given, from a reference in the same supercell. Our own code aligns each cell with the perfect one by its far atoms' core levels, and takes out the potential of a charged defect's images, as Kumagai and Oba's point charges (Phys. Rev. B 89, 195205) in the crystal's calculated static permittivity. Bader charges are from critic2, with the smooth valence density summed in the whole density's basins, so they can differ from all-electron ones. The warm-ups start from neutral atoms' density, which in a charged cell draws a harmless warning from VASP's mixer (BRMIX).", "definitions": "A positive shift is to a higher binding energy. It's that between two peaks of one sample, with one Fermi level, in the limit of few defects. A defect that moves the Fermi level also moves all the peaks together, which isn't counted. A charged defect's own potential is counted, with no screening by free carriers or by a nearby defect of the other sign. The initial-state part is from the Kohn–Sham core level in the ground state, and the screening part is the rest, which is negative where the electrons screen the hole better than at the reference. The final state is the one that an SCF with a closed shell reached, and there are no satellites, widths or intensities. Few atoms lie beside a dilute defect, so a shift doesn't show that its peak could be seen. A small v is a vacancy.", "lab_check": "This method missed its lab check, whose mark was a mean miss of 25%. On 36 shifts of a host's atom with one or two known bonds changed, r²SCAN's mean miss was 0.63 eV, or 56% of the measured shifts' mean size (59% in HSE06 and 52% in PBEsol). Of the 34 that were measured at 0.3 eV or more, it gave 33 the right sign and 1 almost no shift, but it gave the smaller shift of Si–H in silicon the wrong sign. All are lines of O, C, Si, Ge or As, so no metal's line was checked, and none was measured at a lone defect in a bulk crystal. They are of the same bond at a surface, at an interface or in a film, where its strain, screening and charge differ. Our shift was too large in 13 of the 14 where our defect was charged (mostly O–H), and too small in 15 of the 22 where it was neutral. On 6 shifts between two forms of a guest, mostly in heavily doped or implanted samples, r²SCAN's mean miss was 2.55 eV (89%), with every sign right. Most of that miss is from two shifts in SiO₂ between forms of opposite charge, which it made about 2.5 times too large.", "known_error": "In our tests in r²SCAN, a cell about twice as large moved 35 shifts at 16 charged defects by a mean 0.02 eV (1.5% of their mean size) and at most 0.08, and 12 shifts at 6 neutral ones by a mean 0.04 eV (6%) and at most 0.15, at a deep defect in silicon. A cutoff of 600 eV with harder PAW files for the light elements moved 20 shifts by a mean 0.01 eV (0.7%). Like atoms' core levels in the perfect cells differ by up to 0.04 eV, and mostly by under 0.01, so a shift of under 0.1 eV means little. Searching 61 defects again, with three times the random moves, found a lower state at 7 of their 183 stable charges (4%).", "notes": ["Si's own line isn't given, as this defect is the reference for Si's other forms in this crystal.", "With one k-point, atoms that should be alike beside a deep defect in silicon can differ in their places and shifts, and the most shifted of them is the one given. This host's narrow gap probably gives it the same error."], "lines": [{"line": "Ga 2p", "atom": "Ga3", "which": "the Ga whose bonds the defect changes most, or one of several such, which is on or near a site of its own, 2.4 Å from the nearest part of the defect", "neighbours_in_r²SCAN": "1 Si at 2.43 Å and 3 Sb at 2.68 to 2.69 Å", "Bader_charge_in_r²SCAN_e": 0.27, "against": "the line of Ga in the perfect crystal", "shift_eV": {"r²SCAN": -0.4, "HSE06": -0.41, "PBEsol": -0.37}, "agreement_between_methods": "The three methods agree on the sign. They span 0.04 eV, or 10% of their mean size.", "parts_in_r²SCAN_eV": {"initial_state": -0.4, "screening": 0.0}, "alignment_and_images_included_in_r²SCAN_eV": -0.15, "reference_sites_in_r²SCAN": [{"neighbours": "4 Sb at 2.65 Å", "Bader_charge_e": 0.31}]}, {"line": "Sb 3d", "atom": "Sb16", "which": "of the Sb at and around the defect, the one with the largest initial-state shift, which is on or near a site of its own, 4.3 Å from the nearest part of the defect", "neighbours_in_r²SCAN": "4 Ga at 2.65 to 2.69 Å", "Bader_charge_in_r²SCAN_e": -0.32, "against": "the line of Sb in the perfect crystal", "shift_eV": {"r²SCAN": -0.23, "HSE06": -0.23, "PBEsol": -0.21}, "agreement_between_methods": "The three methods agree on the sign. They span 0.02 eV, or 9% of their mean size.", "parts_in_r²SCAN_eV": {"initial_state": -0.23, "screening": 0.0}, "alignment_and_images_included_in_r²SCAN_eV": -0.15, "reference_sites_in_r²SCAN": [{"neighbours": "4 Ga at 2.65 to 2.66 Å", "Bader_charge_e": -0.31}]}], "structure_in_r²SCAN": {"shape": "One Si lies on a 4-fold site of Sb, with 4 Ga at 2.43 Å.", "largest_force_eV_per_Å": 0.02, "triplet_above_the_closed_shell_at_this_structure_and_k_point_eV": 0.85, "nearest_and_most_shifted_atoms": {"columns": "atom, x, y and z (Å from the defect's middle), Bader charge (e), and initial-state shift (eV; Ga 2p and Sb 3d) from its own site in the perfect crystal, or for one of the defect's own atoms from its reference. The initial-state shifts of Ga are rough here, with the d shell frozen, which has moved them by up to 0.6 eV, or more than their size", "rows": ["Si1 0.000 0.000 0.000 -0.10 –", "Ga2 1.409 1.401 -1.400 +0.27 -0.45", "Ga3 -1.401 1.401 1.408 +0.27 -0.45", "Ga4 -1.401 -1.408 -1.401 +0.27 -0.45", "Ga5 1.405 -1.405 1.405 +0.27 -0.44", "Sb6 0.021 3.027 -3.028 -0.32 -0.22", "Sb7 -3.028 -0.021 -3.028 -0.32 -0.22", "Sb8 -3.028 3.028 0.021 -0.32 -0.22", "Sb9 3.031 0.015 -3.029 -0.32 -0.22", "Sb10 -0.015 -3.032 -3.029 -0.32 -0.22", "Sb11 3.031 -0.017 3.030 -0.32 -0.23", "Sb12 3.032 3.029 -0.015 -0.32 -0.22", "Sb13 -3.029 -3.032 -0.015 -0.32 -0.22", "Sb14 -0.015 3.030 3.032 -0.32 -0.22", "Sb15 -3.030 0.016 3.032 -0.32 -0.22", "Sb16 3.031 -3.031 0.017 -0.32 -0.23", "Sb17 0.017 -3.031 3.031 -0.32 -0.23"]}, "primitive_cell_Å": ["3.0663 -3.0663 0.0000", "-3.0662 0.0000 -3.0659", "3.0663 3.0663 0.0000"], "supercell_matrix": [[3, 6, 3], [3, 0, 3], [3, 0, -3]], "nearest_image_Å": 18.4}, "run_times": ["r²SCAN relaxation in VASP, with core levels and a triplet's single point (216 atoms): 6,069 s on 16 vCPUs (AMD EPYC).", "r²SCAN relaxation of the perfect cell in VASP, with core levels (216 atoms): 5,455 s on 16 vCPUs (Intel Xeon).", "r²SCAN single point in VASP, and its Bader charges in critic2, 2 runs (216 atoms): 3,368 to 4,642 s each on 16 vCPUs (AMD EPYC, Intel Xeon).", "r²SCAN single points without a core hole and with each, in VASP, from a semilocal warm-up, 4 runs (216 atoms): 3,869 to 7,429 s each on 16 vCPUs (AMD EPYC).", "HSE06 single point without a core hole, in VASP, from a semilocal warm-up, 4 runs (216 atoms): 12,891 to 20,722 s each on 16 vCPUs (AMD EPYC, Intel Xeon).", "HSE06 single point with a core hole, in VASP, from a semilocal warm-up, 4 runs (216 atoms): 15,067 to 21,061 s each on 16 vCPUs (AMD EPYC, Intel Xeon).", "PBEsol single points without a core hole and with each, in VASP, from a semilocal warm-up, 4 runs (216 atoms): 2,411 to 4,622 s each on 16 vCPUs (AMD EPYC, Intel Xeon).", "PBEsol single point without a core hole, in VASP, from a semilocal warm-up (216 atoms): 2,911 s on 16 vCPUs (AMD EPYC)."]}